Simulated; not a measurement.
{"series": "Ru(acac)2(CO)2* → Ru(acac)(CO)2* + acac* (acac is acetylacetonate, C5H7O2) on RuAl(100)", "what_changes": "the layer that covers the face", "about": "These values are gathered from the members' own records, and the series may have further members that aren't given here. A pair of members is compared in the methods that have both. The methods disagree on it if two put it in opposite orders, each by more than any stated margin, and it's otherwise too close to tell if one is within that margin. Signs are counted likewise. A percentage is null where the mean size is within the margin. Agreement between methods doesn't show that they're right.", "quantities": [{"quantity": "the top above the free molecule, in eV", "methods_and_checks": ["Plane-wave PAW DFT. rev-vdW-DF2 made the structures and vibrations, from starts that learned potentials proposed, and r²SCAN+rVV10, optB88-vdW and RPBE are single points on those structures. optB88-vdW is close kin to rev-vdW-DF2, so their agreement shows little. RPBE has no dispersion, so it binds large fragments too weakly, to the slab and to each other. A star marks what is adsorbed. Energies are electronic, with no zero-point energy unless they say so. PET-MAD ran with D3 dispersion. A covered cell keeps its whole layer, and no barrier to getting through that is counted. Against 15 barriers of small molecules on Ru, Rh, Ir and NiAl, derived from measurements (three are those of functionals that match molecular beams, one of them RPBE), the mean absolute error was 0.41 eV (46% of the mean size) in rev-vdW-DF2, 0.50 (55%) in r²SCAN+rVV10, 0.35 (39%) in optB88-vdW and 0.16 (18%) in RPBE. On average rev-vdW-DF2 put the 7 from the gas 0.56 eV (77%) too low, the 5 splittings on the surface 0.29 eV (31%) too low and the 3 recombinations 0.28 eV (22%) too high. In rev-vdW-DF2, 29 differences between them of over 0.2 eV (0.87 on average) were 58% off, and 86% had the right sign. So rev-vdW-DF2 missed our pass mark (0.2 eV and 25%, with differences under 50% off and 85% right in sign). RPBE met it. Trends between faces are barely tested. No measured case had a halogen, a precursor or a large ligand, or was on Mo or a silicide. That check is of clean faces. Among spectators only two values were checked, water's binding among O on Ru and CO's barrier to burning among O on Rh (with 0.44 of a layer, against the measured 0.5), and the mean absolute error was 0.18 eV (20% of the mean size) in rev-vdW-DF2, 0.33 (37%) in r²SCAN+rVV10, 0.18 (21%) in optB88-vdW and 0.27 (30%) in RPBE. These are too few for a pass."], "members": [{"member": "none", "note": "The saddle's mode hardly changes the reacting Ru–C distance, so it's mainly another motion, such as a turn, a slide or an approach to the slab.", "rev-vdW-DF2": -3.7, "r²SCAN+rVV10": -3.53, "optB88-vdW": -4.08, "RPBE": -1.38}, {"member": "CH3CH(CH2)CH3*, 3 in the cell, or 1.9 a nm² (CH3CH(CH2)CH3 is isobutyl, C4H9)", "note": "Its own record lists doubts.", "rev-vdW-DF2": -4.23, "r²SCAN+rVV10": -4.14, "optB88-vdW": -4.75, "RPBE": -1.02}, {"member": "acac*, 3 in the cell, or 1.9 a nm² (acac is acetylacetonate, C5H7O2)", "note": "Its own record lists doubts.", "rev-vdW-DF2": -2.36, "r²SCAN+rVV10": -2.48, "optB88-vdW": -2.89, "RPBE": 0.85}, {"member": "CH3*, 4 in the cell, or 2.5 a nm²", "note": "Its own record lists doubts.", "r²SCAN+rVV10": -3.47, "optB88-vdW": -3.87, "RPBE": -0.78}, {"member": "C2H5*, 7 in the cell, or 4.3 a nm²", "note": "On the lowest proposed path DFT couldn't converge this step's saddle, so the barrier is only an estimate, which may be too high or too low. Its own record lists doubts.", "rev-vdW-DF2": -0.99, "r²SCAN+rVV10": -1.03, "optB88-vdW": -1.4, "RPBE": 1.56}, {"member": "H*, 18 in the cell, or 11.2 a nm²", "note": "The saddle's mode hardly changes the reacting Ru–C distance, so it's mainly another motion, such as a turn, a slide or an approach to the slab. Its own record lists doubts.", "rev-vdW-DF2": -4.57, "r²SCAN+rVV10": -4.78, "optB88-vdW": -4.88, "RPBE": -1.77}, {"member": "Al*, 24 in the cell, or 14.9 a nm²", "note": "The reactants are still whole on both sides of this saddle, so it only changes how they're bound. Its own record lists doubts.", "rev-vdW-DF2": -1.11, "r²SCAN+rVV10": -1.3, "optB88-vdW": -1.38, "RPBE": 0.69}, {"member": "Ru*, 36 in the cell, or 22.3 a nm²", "note": "The reactants are still whole on both sides of this saddle, so it only changes how they're bound. Its own record lists doubts.", "rev-vdW-DF2": -4.67, "r²SCAN+rVV10": -4.96, "optB88-vdW": -4.6, "RPBE": -1.18}]}]}